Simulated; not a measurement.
{"formula": "TaFeRuGa", "space_group": "F-43m", "property": "infrared spectrum", "method": {"name": "r²SCAN, from the harmonic vibrations at Γ and the Born charges", "program": "dft", "known_error": "In our tests of r²SCAN on 200 measured infrared and Raman lines of 41 crystals, half of the frequencies were within 1.6% and nine in ten within 7%, soft ones worst, but no intensity was compared with a measurement."}, "notes": ["By symmetry, the optical modes are 3T2, seen in both Raman and infrared spectra.", "The lines are at their harmonic, transverse frequencies. Stability away from Γ wasn't calculated. Intensities are areas, averaged over directions and for a mole of the formula as it's written. A relative one has the largest as 100. Only the main shares of the kinetic energy are given.", "The values leave out spin–orbit coupling.", "The remaining notes are on the crystal's structure and ground state.", "r²SCAN puts the magnetic metals Cr, Fe and Co too low in energy beside many of their compounds, so one that has been made can seem unstable, most of all where that element is among its competing phases.", "In an intermetallic compound, boride, carbide or silicide of a transition metal, the gap in r²SCAN can be too wide as well as too narrow."], "caution": "Some of these results are doubtful; see the notes after them.", "structure": {"cell": {"a": 6.025}, "sites": [["Ta", "4a", 0, 0, 0], ["Fe", "4c", 0.25, 0.25, 0.25], ["Ru", "4d", 0.75, 0.75, 0.75], ["Ga", "4b", 0.5, 0.5, 0.5]], "relaxed_in": "r²SCAN", "starting_structure": "a calculated one from the Open Quantum Materials Database"}, "values": {"infrared_active_lines": 3, "strongest_line_cm-1": null}, "ground_state": {"method": "r²SCAN", "program": "dft", "energy_above_hull_meV_per_atom": 66, "magnetic_order": "none"}, "notes_on_the_results": {"notes": ["In r²SCAN the gap is only 0.28 eV, under the 0.3 eV that we ask of an infrared spectrum. So the spectrum's numbers are only as calculated, and none but the number of lines counts as a value.", "The Born charges, as means over directions and each element's atoms, are 7.27 for Ta, −4.89 for Fe, −5.50 for Ru and 3.12 for Ga. A flat surface's strongest phonon polariton, at which the permittivity is −1, lies at 285 cm⁻¹."]}, "run_times": {"this_property": ["r²SCAN DFPT Γ-point phonons, permittivity and Born charges with their ground state (4 atoms, 9×9×9 k-mesh, 14×14×14 k-mesh for the density and further k-points of its own for the field's response): 51 s on 4 vCPUs (AMD EPYC)."]}}